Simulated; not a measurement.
{"layers_of": "O", "formula": "O", "series": "Only the coverage changes.", "face": "IrSi(011)", "about": "Part of a network of reactions for the thermal atomic layer deposition of IrSi on itself. The slab was cut from the crystal at rev-vdW-DF2's lattice (a = 5.556, b = 3.295, c = 6.265 Å), and is 7.4 Å thick, with its lowest 50% of atoms held and Si outermost. In rev-vdW-DF2 it had the lowest surface energy, by only 1 to 3%, of 38 endings of 9 low-index faces that aren't polar, each in its smallest cell, at chemical potentials midway between those of the film's equilibria with its two neighbouring solids. In rev-vdW-DF2's tests of this slab with Cl, CO and an adatom, a finer k-mesh than the energies' moved an energy of adsorption by up to 0.03 eV (1.6%), and more held layers by 0.07 eV (4.1%), where the percentages are of those energies' mean size.", "method": "Plane-wave PAW DFT in our DFT code. rev-vdW-DF2 made the structures and vibrations, from starts that learned potentials proposed, and r²SCAN+rVV10, optB88-vdW and RPBE are single points on those structures. optB88-vdW is close kin to rev-vdW-DF2, so their agreement shows little. RPBE has no dispersion, so it binds large fragments too weakly, to the slab and to each other. A star marks what is adsorbed. Energies are electronic, with no zero-point energy unless they say so. PET-MAD ran with D3 dispersion. The slab is Ir48Si48, with its lowest 48 atoms held, in a cell of 1.57 nm² by 22.5 Å, with a dipole correction. Its k-mesh is 2×2 shifted for structures and 2×2 shifted for energies, which are extrapolated from a Gaussian smearing of 0.2 eV. Each energy had a search for lower electronic states. rev-vdW-DF2's also tested for a magnet, and the other methods have spin only where it found one. Each layer is the lowest that was found with every copy whole and touching the slab, and with no atom of the slab over about 1.8 Å from its site. It has to repeat with the cell, so an order that doesn't fit is missed. Copies may not come within bonding distance, of about 1.25 single bonds, except by metal, Si or B atoms, or as bare P. Nothing here tests a layer against breaking up, or against a compound of the film.", "known_errors": ["Against 9 binding energies of H, O and small molecules on Ru, Rh and Ir, derived from measurements, the mean absolute error was 0.33 eV (29% of the mean size) in rev-vdW-DF2, 0.49 (43%) in r²SCAN+rVV10, 0.33 (29%) in optB88-vdW and 0.29 (25%) in RPBE. In rev-vdW-DF2, all of them were too strong. RPBE's error is mostly that of NH₃ and two alkanes, which it binds too weakly or not at all. In rev-vdW-DF2, 7 differences between them of over 0.2 eV (0.61 on average) were 25% off, and 100% had the right sign. So rev-vdW-DF2 missed our pass mark (0.2 eV and 25%, with differences under 50% off and 85% right in sign). Trends between faces are barely tested. No measured case had a halogen, a precursor or a large ligand, or was on Mo or a compound.", "Against the 7 densest layers seen in vacuum on Ru and Rh, the mean absolute error was 0.10 of a layer (17% of the mean size) in rev-vdW-DF2, 0.14 (23%) in r²SCAN+rVV10, 0.10 (17%) in optB88-vdW and 0.08 (14%) in RPBE. Ours end where one more molecule binds by under 30 kT, partly at assumed temperatures, and Cl's and Br's were 56% and 31% too dense in rev-vdW-DF2, though slow sticking may limit the measured ones. Against 2 measured falls of binding with coverage on Ru, the mean absolute error was 0.18 eV (41% of the mean size) in rev-vdW-DF2, 0.15 (34%) in r²SCAN+rVV10, 0.18 (40%) in optB88-vdW and 0.07 (16%) in RPBE. So rev-vdW-DF2 met our pass mark (20% in the layers, and 0.2 eV and 50% in the falls). No measured case was of a large ligand, or on Mo or a compound.", "For 42 random fragments and faces, a search twice as long from another seed differed by 0.010 eV a copy on average over 216 counts (4% of their mean change with coverage), and 0.24 at worst, where no atom of the slab had moved by over 0.8 Å. Where one had, it was 0.037 eV a copy on average over 69 counts (11% of their mean change with coverage), and 0.23 at worst.", "In 54 random cases with no spin in the narrower cells, VASP's r²SCAN+rVV10 gave the changes in a copy's mean energy with coverage within 0.011 eV of this program's on average (2.4% of their mean size), and 0.05 eV at worst."], "search": "At each count the learned potential PET-MAD began 64 to 128 relaxations, of ordered and random arrangements and of changes to the lowest. Another learned potential also ranked the lowest, with short anneals. DFT relaxed up to 4 of each count, and a lower one may exist.", "reaction": "½ O2(g) → O*", "how_to_read": "A further copy's energy is the mean for those added since the row before. Structures have z from the clean slab's highest atom. Only the last listed copy vibrates, with everything else still, and it needn't be a typical one.", "clean_face_in_rev-vdW-DF2": {"sides_Å": [[13.18, 0.0], [-5.57, 11.94]], "repeats_of_its_smallest_cell": 4, "work_function_eV": 4.95, "highest_atoms_Å": "Si 3.93 8.14 -1.54; Si -0.75 11.13 -1.54; Si 8.62 5.16 -1.54; Si 0.13 2.17 -1.54; Si 5.28 11.49 -1.54; Si 6.16 2.53 -1.54; Si -3.21 8.50 -1.54; Si 1.47 5.52 -1.54; Ir 6.87 0.32 -0.82; Ir 2.18 3.30 -0.82; Ir 5.99 9.27 -0.82; Ir -2.50 6.29 -0.82; Ir 1.63 7.85 -0.82; Ir -3.06 10.84 -0.82; Ir 6.31 4.87 -0.82; Ir 11.00 1.88 -0.82; Ir 7.51 11.87 -0.60; Ir 8.39 2.92 -0.60; Ir -0.98 8.88 -0.60; Ir 3.71 5.90 -0.60; Ir 3.34 10.33 -0.60; Ir 4.22 1.38 -0.60; Ir 8.02 7.35 -0.60; Ir -0.47 4.36 -0.60; Si 1.00 10.04 0.00; Si 1.89 1.09 0.00; Si 5.69 7.06 0.00; Si 10.38 4.07 0.00; Si 9.12 0.68 0.00; Si 4.43 3.66 0.00; Si 8.24 9.63 0.00; Si -0.25 6.65 0.00"}, "layers": [{"copies": 1, "per_nm²": 0.6, "each_further_copy_eV": {"rev-vdW-DF2": -2.25, "r²SCAN+rVV10": -2.34, "optB88-vdW": -2.31, "RPBE": -1.89, "range": "0.45 eV, 20% of their mean size (0.09 eV without RPBE)", "signs": "agree"}, "in_rev-vdW-DF2": {"copies_by_their_bonds": {"O to 1 Ir and 1 Si": 1}, "bonds_to_the_slab_Å": {"O–Ir": "2.27", "O–Si": "1.61"}, "mean_bader_charge_e": -1.27, "work_function_eV": 5.19, "largest_move_of_a_slab_atom_Å": 0.21, "the_last_copy's_wavenumbers_cm-1": "184 248 739", "structure_Å": "O 10.22 5.28 1.18"}}, {"copies": 4, "per_nm²": 2.5, "each_further_copy_eV": {"rev-vdW-DF2": -2.27, "r²SCAN+rVV10": -2.43, "optB88-vdW": -2.26, "RPBE": -1.86, "range": "0.57 eV, 26% of their mean size (0.17 eV without RPBE)", "signs": "agree"}, "mean_of_all_copies_eV": {"rev-vdW-DF2": -2.27, "r²SCAN+rVV10": -2.4, "optB88-vdW": -2.27, "RPBE": -1.87}, "in_rev-vdW-DF2": {"copies_by_their_bonds": {"O to 1 Ir and 1 Si": 4}, "bonds_to_the_slab_Å": {"O–Ir": "2.15", "O–Si": "1.62"}, "to_the_nearest_other_copy_Å": "5.55 to 5.56", "mean_bader_charge_e": -1.27, "work_function_eV": 5.76, "largest_move_of_a_slab_atom_Å": 0.29, "the_last_copy's_wavenumbers_cm-1": "198 334 722", "structure_Å": "O 8.35 8.24 1.06; O 4.54 2.27 1.06; O -0.14 5.26 1.06; O 3.66 11.23 1.06"}}, {"copies": 8, "per_nm²": 5.1, "mean_of_all_copies_eV": {"rev-vdW-DF2": -2.45, "r²SCAN+rVV10": -2.56, "optB88-vdW": -2.52, "RPBE": -2.05}, "in_rev-vdW-DF2": {"copies_by_their_bonds": {"O to 1 Ir and 1 Si": 5, "O to 2 Si": 2, "O to 2 Ir and 1 Si": 1}, "bonds_to_the_slab_Å": {"O–Ir": "2.08 to 2.35", "O–Si": "1.60 to 1.71"}, "to_the_nearest_other_copy_Å": "2.84 to 2.97", "mean_bader_charge_e": -1.35, "work_function_eV": 6.07, "largest_move_of_a_slab_atom_Å": 1.09, "the_last_copy_is_bonded": "O to 1 Ir and 1 Si", "the_last_copy's_wavenumbers_cm-1": "203 355 731", "structure_Å": "O 2.10 11.16 1.79; O -0.19 9.59 0.97; O 6.68 8.17 1.76; O -4.58 10.23 0.81; O 4.43 6.59 1.00; O 0.91 6.91 1.02; O 9.01 3.63 1.02; O 9.91 0.93 0.95"}}, {"copies": 12, "per_nm²": 7.6, "mean_of_all_copies_eV": {"rev-vdW-DF2": -2.54, "r²SCAN+rVV10": -2.66, "optB88-vdW": -2.64, "RPBE": -2.14}, "in_rev-vdW-DF2": {"copies_by_their_bonds": {"O to 1 Ir and 1 Si": 6, "O to 2 Si": 4, "O to 2 Ir and 1 Si": 2}, "bonds_to_the_slab_Å": {"O–Ir": "2.08 to 2.28", "O–Si": "1.59 to 1.71"}, "to_the_nearest_other_copy_Å": "2.64 to 2.90", "mean_bader_charge_e": -1.39, "work_function_eV": 6.22, "largest_move_of_a_slab_atom_Å": 1.22, "the_last_copy_is_bonded": "O to 2 Ir and 1 Si", "the_last_copy's_wavenumbers_cm-1": "245 353 685", "structure_Å": "O 8.09 12.80 1.18; O -0.17 9.60 1.00; O 4.28 6.83 1.18; O 9.20 3.63 1.00; O 11.48 5.23 1.81; O 2.83 2.40 1.87; O 2.11 11.20 1.81; O 6.63 8.37 1.87; O 9.93 0.91 0.95; O -4.61 10.24 0.74; O 0.56 6.88 0.95; O 4.77 4.27 0.74"}}, {"copies": 16, "per_nm²": 10.2, "mean_of_all_copies_eV": {"rev-vdW-DF2": -2.49, "r²SCAN+rVV10": -2.61, "optB88-vdW": -2.57, "RPBE": -2.04}, "in_rev-vdW-DF2": {"copies_by_their_bonds": {"O to 1 Ir and 1 Si": 7, "O to 2 Ir and 1 Si": 5, "O to 2 Si": 4}, "bonds_to_the_slab_Å": {"O–Ir": "2.06 to 2.27", "O–Si": "1.61 to 1.72"}, "to_the_nearest_other_copy_Å": "2.53 to 2.87", "mean_bader_charge_e": -1.33, "work_function_eV": 6.59, "largest_move_of_a_slab_atom_Å": 1.26, "the_last_copy_is_bonded": "O to 2 Ir and 1 Si", "the_last_copy's_wavenumbers_cm-1": "336 435 641", "structure_Å": "O 10.18 0.58 1.00; O 2.86 3.96 0.45; O -1.58 4.87 1.80; O 6.47 8.26 1.86; O -0.25 9.52 0.97; O 9.27 3.41 0.96; O 5.46 3.60 0.91; O 7.61 0.96 0.46; O -1.81 7.01 0.46; O 2.24 10.69 1.76; O 0.78 6.69 0.99; O 4.07 6.67 1.05; O -4.72 10.19 0.76; O 0.58 0.83 0.98; O 3.14 1.75 1.74; O 6.58 6.07 0.43"}}, {"copies": 20, "per_nm²": 12.7, "mean_of_all_copies_eV": {"rev-vdW-DF2": -2.39, "r²SCAN+rVV10": -2.52, "optB88-vdW": -2.48, "RPBE": -1.94}, "in_rev-vdW-DF2": {"copies_by_their_bonds": {"O to 1 Ir and 1 Si": 9, "O to 2 Ir and 1 Si": 6, "O to 2 Si": 5}, "bonds_to_the_slab_Å": {"O–Ir": "1.98 to 2.22", "O–Si": "1.60 to 1.75"}, "to_the_nearest_other_copy_Å": "2.52 to 2.78", "copies_under_a_slab_atom": 1, "mean_bader_charge_e": -1.33, "work_function_eV": 6.59, "largest_move_of_a_slab_atom_Å": 1.68, "the_last_copy_is_bonded": "O to 1 Ir and 1 Si", "the_last_copy's_wavenumbers_cm-1": "231 402 771", "structure_Å": "O -3.60 10.50 1.99; O 0.80 0.68 0.81; O 4.45 11.78 1.36; O 6.50 5.99 0.54; O 11.37 2.73 0.40; O 3.37 1.04 1.72; O -1.82 6.91 0.38; O 3.83 6.19 1.07; O -0.63 9.46 1.01; O 1.92 8.72 0.51; O 1.73 10.77 2.04; O 7.60 0.95 0.57; O 2.60 3.42 0.71; O -1.74 4.87 1.85; O 8.91 3.54 0.99; O 0.74 6.43 0.87; O 5.26 3.35 0.88; O 7.36 9.96 0.46; O 8.76 7.88 1.04; O 5.42 8.47 1.35"}}, {"copies": 21, "per_nm²": 13.3, "mean_of_all_copies_eV": {"rev-vdW-DF2": -2.39, "r²SCAN+rVV10": -2.51, "optB88-vdW": -2.49, "RPBE": -1.92}, "in_rev-vdW-DF2": {"copies_by_their_bonds": {"O to 1 Ir and 1 Si": 10, "O to 2 Ir and 1 Si": 5, "O to 2 Si": 5, "O to 1 Ir and 2 Si": 1}, "bonds_to_the_slab_Å": {"O–Ir": "1.97 to 2.35", "O–Si": "1.59 to 1.72"}, "to_the_nearest_other_copy_Å": "2.53 to 2.76", "copies_under_a_slab_atom": 3, "mean_bader_charge_e": -1.34, "work_function_eV": 6.57, "largest_move_of_a_slab_atom_Å": 1.57, "the_last_copy_is_bonded": "O to 1 Ir and 2 Si", "the_last_copy's_wavenumbers_cm-1": "281 630 719", "structure_Å": "O 0.98 6.38 0.80; O -0.56 9.50 1.01; O 8.96 8.59 1.15; O 9.75 4.35 0.55; O 1.94 8.96 0.39; O -3.00 11.30 1.80; O 11.07 2.06 1.31; O 6.71 6.67 1.17; O 1.61 11.14 1.93; O 7.71 10.97 1.05; O 3.12 3.89 0.29; O 3.95 6.61 1.11; O 5.38 9.07 1.08; O 7.98 1.91 1.36; O 1.34 1.62 0.81; O 3.81 1.91 1.87; O 5.60 4.19 1.29; O 3.86 11.70 0.47; O -1.08 4.66 1.96; O -1.61 6.72 0.41; O 5.15 2.33 -0.36"}}, {"copies": 22, "per_nm²": 14.0, "mean_of_all_copies_eV": {"rev-vdW-DF2": -2.37, "r²SCAN+rVV10": -2.48, "optB88-vdW": -2.48, "RPBE": -1.88}, "in_rev-vdW-DF2": {"copies_by_their_bonds": {"O to 1 Ir and 1 Si": 10, "O to 2 Si": 5, "O to 2 Ir and 1 Si": 4, "O to 1 Ir and 2 Si": 3}, "bonds_to_the_slab_Å": {"O–Ir": "1.98 to 2.30", "O–Si": "1.60 to 1.73"}, "to_the_nearest_other_copy_Å": "2.55 to 2.79", "copies_under_a_slab_atom": 4, "mean_bader_charge_e": -1.36, "work_function_eV": 6.44, "largest_move_of_a_slab_atom_Å": 1.67, "the_last_copy_is_bonded": "O to 1 Ir and 1 Si", "the_last_copy's_wavenumbers_cm-1": "232 416 748", "structure_Å": "O 9.03 8.71 1.26; O 3.70 11.83 0.58; O 1.84 9.51 0.82; O 5.50 4.35 1.32; O 1.22 11.67 2.03; O -3.02 11.44 1.90; O 0.93 6.95 1.23; O 10.85 2.23 1.28; O 1.34 1.72 0.83; O 3.00 4.00 0.27; O 9.75 4.66 0.69; O 7.90 2.18 1.12; O -0.77 9.72 1.08; O -1.58 6.80 0.28; O -0.96 4.75 1.77; O 5.05 2.51 -0.38; O 0.39 5.09 -0.45; O 3.77 2.06 1.90; O 3.97 6.76 1.16; O 6.76 6.80 1.34; O 7.71 11.07 1.11; O 5.39 9.18 1.14"}}, {"copies": 23, "per_nm²": 14.6, "mean_of_all_copies_eV": {"rev-vdW-DF2": -2.26, "r²SCAN+rVV10": -2.39, "optB88-vdW": -2.36, "RPBE": -1.77}, "in_rev-vdW-DF2": {"copies_by_their_bonds": {"O to 1 Ir and 1 Si": 11, "O to 2 Si": 4, "O to 2 Ir and 1 Si": 4, "O to 1 Ir and 2 Si": 4}, "bonds_to_the_slab_Å": {"O–Ir": "2.00 to 2.18", "O–Si": "1.60 to 1.85"}, "to_the_nearest_other_copy_Å": "2.47 to 2.76", "copies_under_a_slab_atom": 9, "mean_bader_charge_e": -1.35, "work_function_eV": 6.53, "largest_move_of_a_slab_atom_Å": 1.66, "the_last_copy_is_bonded": "O to 1 Ir and 1 Si", "the_last_copy's_wavenumbers_cm-1": "202 454 772", "structure_Å": "O 6.02 -0.95 0.67; O 2.80 11.07 2.12; O -1.78 7.00 0.44; O 0.58 6.27 1.56; O -3.84 10.12 1.40; O 7.96 0.81 0.25; O 8.91 8.39 -0.34; O 2.15 2.11 1.79; O -1.94 4.86 1.97; O 5.07 7.39 0.47; O 9.33 5.30 0.23; O 4.61 2.21 0.88; O -0.03 0.36 1.17; O 10.49 1.05 1.07; O 7.53 7.77 1.78; O 6.76 9.75 0.36; O 0.84 2.20 -0.35; O 3.53 4.69 1.43; O 8.82 3.10 1.28; O 6.53 5.18 0.96; O 11.11 3.34 -0.04; O 4.28 10.79 0.14; O 1.37 8.69 1.84"}}, {"copies": 24, "per_nm²": 15.3, "mean_of_all_copies_eV": {"rev-vdW-DF2": -1.99, "r²SCAN+rVV10": -2.11, "optB88-vdW": -2.06, "RPBE": -1.47}, "in_rev-vdW-DF2": {"copies_by_their_bonds": {"O to 2 Ir and 1 Si": 8, "O to 1 Ir and 1 Si": 8, "O to 2 Si": 4, "O to 1 Ir and 2 Si": 4}, "bonds_to_the_slab_Å": {"O–Ir": "2.03 to 2.28", "O–Si": "1.60 to 1.83"}, "to_the_nearest_other_copy_Å": "2.41 to 2.90", "copies_under_a_slab_atom": 8, "mean_bader_charge_e": -1.3, "work_function_eV": 6.22, "largest_move_of_a_slab_atom_Å": 1.5, "the_last_copy_is_bonded": "O to 1 Ir and 2 Si", "the_last_copy's_wavenumbers_cm-1": "341 526 729", "structure_Å": "O 2.97 3.91 0.48; O 7.66 0.93 0.48; O -1.71 6.90 0.48; O 6.78 9.89 0.48; O 8.11 7.72 1.53; O -0.38 4.74 1.53; O 3.43 10.70 1.53; O 4.31 1.75 1.53; O 4.94 4.73 1.86; O 9.62 1.75 1.86; O 0.25 7.72 1.86; O -4.44 10.70 1.86; O -0.70 2.17 0.12; O -1.58 11.12 0.12; O 7.79 5.15 0.12; O 3.10 8.14 0.12; O 10.54 4.26 0.66; O 2.05 1.27 0.66; O 5.85 7.24 0.66; O 1.16 10.23 0.65; O 1.04 6.09 0.12; O 5.73 3.10 0.12; O -3.65 9.08 0.12; O 10.41 0.12 0.12"}}], "denser_layers": "With 25 copies PET-MAD's relaxations left no such layer: one of the slab's atoms left its site (18 starts); two copies came within bonding distance (14 starts). DFT didn't try that count. ", "unevenness": "In rev-vdW-DF2 these counts lie above patches of a thinner and a denser layer: 4 (1.09 eV a cell), 8 (0.75 eV a cell). Either the copies gather into islands, or the denser layer rebuilds the face, or the cell or the search missed a lower arrangement.", "lower_structures": ["In rev-vdW-DF2, with 20 in the cell, a start in which one of the slab's atoms left its site ended 1.36 eV a cell lower, so that layer is at best metastable.", "In rev-vdW-DF2, with 21 in the cell, a start in which one of the slab's atoms left its site ended 1.02 eV a cell lower, so that layer is at best metastable.", "In rev-vdW-DF2, with 24 in the cell, a start in which one of the slab's atoms left its site ended 1.07 eV a cell lower, so that layer is at best metastable."], "whether_the_methods_agree_on_further_copies": {"margin_eV": 0.05, "on_each_member's_sign": {"agree": 2, "disagree": 0}, "on_each_pair's_order": {"agree": 0, "disagree": 1}}, "doubts": ["Some of these results are doubtful; see the notes after them."], "notes_on_the_results": {"doubts": ["With 8, 12, 16, 20, 21, 22, 23, 24 in the cell, atoms of the slab move by up to 1.7 Å, which the listed structures don't show. So those energies include a lifting of atoms or a rebuilding of the face, which wasn't searched for itself. They can lie several eV a cell above the lowest, so no further copy's energy is listed between such a row and the next."]}, "run_times": ["a search for a fragment's layers with the learned potential PET-MAD (124 atoms): 5,711 s on 16 vCPUs (AMD EPYC).", "anneals by molecular dynamics, and relaxations with a learned potential, and not DFT, 10 runs (97 to 120 atoms): 83 to 172 s each on one shared H100.", "relaxations with a learned potential, and not DFT, 10 runs (97 to 120 atoms): 1 to 5 s each on one shared H100.", "rev-vdW-DF2 relaxation of a slab in our DFT code, 39 runs (96 to 120 atoms): 55 to 527 s each on 16 vCPUs (AMD EPYC).", "rev-vdW-DF2 single point on a slab in our DFT code, with a search for lower electronic states, 12 runs (96 to 120 atoms): 24 to 578 s each on 16 vCPUs (AMD EPYC).", "r²SCAN+rVV10 single point on a slab in our DFT code, with a search for lower electronic states, 11 runs (96 to 120 atoms): 126 to 315 s each on 16 vCPUs (AMD EPYC).", "optB88-vdW single point on a slab in our DFT code, with a search for lower electronic states, 11 runs (96 to 120 atoms): 24 to 76 s each on 16 vCPUs (AMD EPYC).", "RPBE single point on a slab in our DFT code, with a search for lower electronic states, 11 runs (96 to 120 atoms): 22 to 49 s each on 16 vCPUs (AMD EPYC).", "rev-vdW-DF2 force constants of an adsorbate by finite differences in our DFT code, 10 runs (97 to 120 atoms): 155 to 212 s each on 16 vCPUs (AMD EPYC)."]}